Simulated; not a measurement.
{"formula": "RuCuSn4", "space_group": "I4/mcm", "property": "Mössbauer parameters", "of": {"nucleus": "99Ru"}, "method": {"name": "r²SCAN", "program": "dft", "known_error": "In our tests its isomer shifts missed 11 measured ones by 0.06 mm/s on average, of a range of 1.9."}, "notes": ["The parameters are for atoms at rest. Velocities are for the γ ray of 89.4 keV. The coupling is eQVzz, for the excited level's tabulated quadrupole moment Q of +231 mb (Stone, IAEA, INDC(NDS)-0833, 2021).", "The isomer shift is against Ru metal, from the density at the nucleus by a straight line that is fitted to the measured shifts of 11 sites. Four of those are complex ions, which we calculated in salts of our own choice. We haven't compared this nucleus's calculated couplings with measured ones.", "Spin–orbit coupling is left out, which can move the gradients at and beside Sn. In our tests it moved some heavy elements' by next to nothing, and Bi's in Bi₂Se₃ by over half.", "The remaining notes are on the crystal's structure and ground state.", "r²SCAN puts grey tin, the reference for Sn, about 0.1 eV per atom too far below white tin, the metal (against the real difference in Mehl et al., arXiv:2010.07168). So a metal's formation energy can be about 0.1 eV too high for each Sn atom, as our fit to measured intermetallics also finds, with a wide scatter. That changes its energy above the hull only where elemental Sn is a competing phase."], "values": {"sites": {"Ru": {"isomer_shift_mm_per_s": -0.62, "quadrupole_coupling_mm_per_s": 0.1, "Vzz_1e21_V_per_m2": 1.33, "asymmetry": 0, "Vzz_axis": "along c (towards a neighbouring Cu)"}}}, "structure": {"cell": {"a": 6.614, "c": 11.057}, "sites": [["Ru", "4a", 0, 0, 0.25], ["Cu", "4c", 0, 0, 0], ["Sn", "16l", 0.1589, 0.6589, 0.1351]], "relaxed_in": "r²SCAN", "starting_structure": "a calculated one from the Alexandria database"}, "ground_state": {"method": "r²SCAN", "program": "dft", "energy_above_hull_meV_per_atom": 50, "magnetic_order": "none"}, "notes_on_the_results": {"notes": ["By Löwdin's projections, Ru's d orbitals hold 7.64 electrons, and dxy + dx²−y² − (dxz + dyz)/2 − dz² is −0.05, with z along the axis of Vzz. These counts move charge from anions to cations, so they compare only between sites with like neighbours, and to about 0.03 electron. A positive imbalance makes Vzz more positive, but uneven p orbitals, which aren't counted, often outweigh it."]}, "run_times": {"this_property": ["r²SCAN single point with electric field gradients (12 atoms, 800 k-points): 13 s on 16 vCPUs (AMD EPYC).", "r²SCAN single point with electric field gradients (12 atoms, 432 k-points): 29 s on 4 vCPUs (AMD EPYC).", "r²SCAN single point (12 atoms, 432 k-points): 28 s on 4 vCPUs (AMD EPYC).", "Together these used 7.3 vCPU-minutes."]}}